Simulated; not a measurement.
{"formula": "La3InS6", "space_group": "Cmc2_1", "property": "second-order optical susceptibility", "method": {"name": "r²SCAN perturbation theory to third order, for the electrons at low frequency with the ions held, on the structure from r²SCAN+rVV10", "program": "The DFT code, with our own scripts for the figures over directions", "known_error": "In our tests on 17 crystals with gaps over 1.5 eV in r²SCAN, a main entry was typically 15% from the one measured with infrared light and at worst 3 times it, in NaNO₂, and small entries were far rougher."}, "notes": ["The response has local fields but no excitons, and keeps r²SCAN's own gap, which is about 2.7 eV on its k-mesh, though a mesh can miss the band edges.", "d is half of χ⁽²⁾, in Voigt's notation with x, y and z along a, b and c. Symmetry, and Kleinman's at low frequency, gives the entries that aren't listed, and all change sign in the inverted crystal.", "A powder's d is Kurtz and Perry's root mean square over orientations, which ignores phase matching. The largest d is a size, without its sign.", "Miller's ratio is the powder's d over the cube of the mean linear susceptibility.", "The remaining notes are on the crystal's structure and ground state.", "The gap in r²SCAN+rVV10 is typically 20 to 30% too narrow, by our tests."], "values": {"powder_d_pm_per_V": 5.64, "largest_d_with_pump_and_harmonic_polarised_alike_pm_per_V": 8.41, "light_polarised_for_that_d": "along c", "d_pm_per_V": {"d33": -8.41, "d31": 5.99, "d32": 5.31}, "refractive_indices_for_light_polarised": {"along a": 2.399, "along b": 2.381, "along c": 2.46}, "miller_ratio_pm_per_V": 0.05}, "structure": {"cell": {"a": 11.186, "b": 13.965, "c": 6.84}, "sites": [["La", "4a", 0, 0.101, 0], ["La", "8b", 0.1869, 0.3995, 0.0746], ["In", "4a", 0, 0.303, 0.6111], ["S", "4a", 0, 0.2808, 0.2578], ["S", "4a", 0, 0.4656, 0.7657], ["S", "8b", 0.161, 0.0244, 0.287], ["S", "8b", 0.1686, 0.234, 0.7979]], "relaxed_in": "r²SCAN+rVV10", "starting_structure": "a calculated one from the Open Quantum Materials Database"}, "ground_state": {"method": "r²SCAN+rVV10", "program": "dft", "energy_above_hull_meV_per_atom": 23, "magnetic_order": "none"}, "notes_on_the_results": {"notes": ["The remaining notes are on the crystal's structure and ground state.", "The crystal lies 23 meV per atom above another structure of this formula, a measured one (COD 2107394) in space group P2_12_12."]}, "run_times": {"this_property": ["r²SCAN DFPT Raman tensors and χ⁽²⁾ with their ground state (20 atoms, 36 k-points, further k-points of its own for the field's response): 3.4 min on 16 vCPUs (AMD EPYC)."]}}